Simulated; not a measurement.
{"formula": "LiBeN", "space_group": "P2_1/c", "property": "self-trapping of a carrier as a small polaron", "of": {"carrier": "electron"}, "method": {"name": "r²SCAN supercell at one k-point, searched from several distortions in PBEsol, with the carrier's self-interaction avoided by taking its energy from an orbital of the distorted, neutral cell and its forces from a run with a twentieth of it, and corrected for the cell's size", "program": "VASP 6.6.1, with our DFT code for the permittivities, and pydefect 0.10.1 for the correction", "known_error": "In 34 cases in oxides and halides, of which only three were free holes, it agreed with measurement on whether a carrier traps itself."}, "notes": ["A starting distortion around a single atom was calculated for Be and Li, and for no other element.", "The remaining notes are on the crystal's structure and ground state.", "The gap in r²SCAN is typically 20 to 30% too narrow, by our tests."], "caution": "The crystal's structure or ground state is in some doubt; see the notes after the results.", "structure": {"cell": {"a": 4.518, "b": 4.722, "c": 5.777, "beta": 125.09}, "sites": [["Li", "4e", 0.1763, 0.042, 0.4119], ["Be", "4e", 0.4189, 0.6073, 0.6071], ["N", "4e", 0.3482, 0.6958, 0.3001]], "relaxed_in": "r²SCAN", "starting_structure": "a measured one from the Crystallography Open Database"}, "values": {"trapping_energy_eV": 0.0}, "ground_state": {"method": "r²SCAN", "program": "our DFT code", "energy_above_hull_meV_per_atom": 0, "magnetic_order": "none"}, "notes_on_the_results": {"notes": ["The supercell has 96 atoms, and its images lie 9.8 Å apart. In that cell, at one mean-value k-point, away from Γ, VASP relaxed three starting distortions with PBEsol, and then with r²SCAN the lowest that stayed localised and the likeliest that didn't. In r²SCAN, at that k-point, the undistorted cell's lowest empty orbital is 48% on Be, 26% on N and 26% on Li, counting only what lies within spheres about the atoms, which would miss much of it if it is s-like. The electron's level is the energy of the lowest empty orbital of the distorted, neutral cell.", "A localised electron is only metastable, and costs 0.17 eV more than a free one at the conduction-band bottom. So the trapping energy is given as 0. Its level lies 1.09 eV below that edge, and the distortion costs 1.26 eV.", "13% of its orbital is on one Be, with 13% on another Be and 20% in all on two N nearby. The first Be's 3 bonds to N, of 1.62 to 1.67 Å, lengthen by between 0.04 and 0.08 Å. The Be moves 0.27 Å relative to those neighbours.", "These energies already include pydefect's correction for the cell's small size, mostly for the ions' polarisation beyond it. It lowers the electron's energy by 0.28 eV and deepens its level by 0.55 eV, but those parts depend on the supercell, and only the totals belong to the crystal. The correction uses a high-frequency permittivity of 3.8 to 4.4 by axis, and a static permittivity of 7.2 to 10.4 by axis.", "The remaining notes are on the crystal's structure and ground state.", "Only estimates put some other structures of this formula higher, so one may still be lower. They rest partly on a stored DFT result in our DFT code's r²SCAN+rVV10, shifted by a fit to the scale of our DFT code's r²SCAN, and partly on structures that a learned potential relaxed, and DFT didn't."]}, "run_times": {"this_property": ["Our DFT code, r²SCAN single point (12 atoms, 90 k-points): 7 s on 4 vCPUs (AMD EPYC).", "Our DFT code, r²SCAN DFPT Γ-point phonons, permittivity and Born charges with their ground state (12 atoms, 90 k-points, further k-points of its own for the field's response): 19 s on 16 vCPUs (AMD EPYC).", "pydefect, finite-size charge corrections, 2 runs: 3 to 5 s each on 4 vCPUs (AMD EPYC)."]}}